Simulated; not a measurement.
{"title": "On fluorinated β-Ga₂O₃(010), with 11.6 F per nm², one Ga atom takes 3 dmae in exchange for the surface's halide", "sort": "ligand exchange", "process": "A model of a step in thermal atomic layer etching. Materials and reagents are varied systematically, so this pair needn't be a known or workable etch.", "surface": "fluorinated β-Ga₂O₃(010), with 11.6 F per nm². The reacting atom is one of the top Ga atoms, chosen for its bonds to F. It starts with 3 F and 2 O as neighbours, of which no F is terminal.", "notation": "Each energy is that of its equation's right side less the left, so it's negative where energy is released. What isn't in square brackets is a gas. dmae is 2-dimethylaminoethoxide.", "series": [{"series": "On fluorides and fluorinated surfaces, a metal atom takes 3 dmae in exchange for the surface's halide", "what_changes": "the surface", "here": "fluorinated β-Ga₂O₃(010), with 11.6 F per nm²"}, {"series": "On fluorinated β-Ga₂O₃(010), with 11.6 F per nm², one Ga atom takes 3 of an anionic ligand in exchange for the surface's halide", "what_changes": "the ligand", "here": "dmae"}, {"series": "On fluorinated β-Ga₂O₃(010), with 11.6 F per nm², one Ga atom takes one dmae after another", "what_changes": "their number", "here": 3}, {"series": "On fluorides and fluorinated surfaces, a metal atom takes as many dmae as its valence", "what_changes": "the surface", "here": "fluorinated β-Ga₂O₃(010), with 11.6 F per nm²"}], "method": {"slab": "The slab was cut from the bulk crystal, with 6 planes, of which the lowest 2 are held. Some of the top layer's O were each exchanged for two F, at places that were sought with the learned potential PET-MAD and ranked in r²SCAN+rVV10. Its back has the same ending, which is held too. For this record DFT relaxed all but the 48 held atoms of the slab's 136 (Ga₄₈O₅₆F₃₂), in a periodic cell of 11.59 by 12.21 Å at 104° (1.37 nm²) that is 30 Å high.", "dft": "Plane-wave PAW DFT in our DFT code, with a cutoff of 570 eV (around which the plane waves fade out), the Γ point alone, Gaussian smearing of 0.02 eV and a dipole correction. Each gas is one molecule in a box, at the same cutoff. Structures were converged on r²SCAN+rVV10's own forces, to 0.03 eV/Å unless a doubt says otherwise, by our optimiser, in which a learned potential only chooses the next point. Each energy is then a single point with a search for lower electronic states, magnetic ones included. The values in HSE06-D3(BJ), rev-vdW-DF2, RPBE and ωB97M-V are such single points on r²SCAN+rVV10's structures, and not those methods' own minima or saddles. RPBE has no dispersion term, so can put a state that dispersion binds, as it does a large adsorbed molecule, far too high.", "search": "Each changed surface was searched with the potential PET-MAD-S 1.6, learned from r²SCAN without spin, with D3(BJ) added, in 480 to 624 relaxations from random starts, short hot dynamics, ligands placed anew and hops of anions. Only forms in which every ligand is whole and bonded to the reacting atom, and no other metal atom has moved by over 1.6 Å, were counted. Those counts include a deeper search, from new starts and with more moves of anions, for the surface with 2 dmae on its Ga atom and 2 F fewer, the surface with 3 dmae on its Ga atom and 3 F fewer and the surface without its Ga atom and 3 F. The vacancy was also searched without the limit on moves. Molecules' shapes and spins were searched with the learned potential OrbMol-v2. DFT relaxed the lowest one or few of each, and its own lowest is given. A lower form may exist."}, "known_errors": ["This sort missed our check against the temperatures at which chlorosilanes and TiCl₄ begin to etch fluoride powders, which tests only an order. Over 17 cases, the energy of an atom's whole removal from one flat face in r²SCAN+rVV10 put 28 of 38 like pairs (74%) in the measured order, where the mark was 75% and chance gives 50%. Those cases rest on seven slabs, and no other ligand or sort of surface was tested.", "A search with twice the effort and another seed led DFT to a form of one of the changed surfaces over 0.1 eV lower in 11 of 46 repeated cases (by up to 1.33 eV). Those repeats were made without any deeper search. On halides, slabs with 1.5 to 2.1 times the atoms changed 12 cases' energies by 0.076 eV on average (2.1% of their mean size), and by at most 0.22. VASP, on the same structures and where it found the same total moments, changed 26 cases' energies by 0.035 eV on average (1.3% of their mean size), and by at most 0.18. A finer k-mesh changed 24 cases' energies by 0.007 eV on average (0.2% of their mean size), and by at most 0.08.", "With two or more ligands on the atom, one search alone can miss a far lower form. ", "Molecules and crystals passed our check of the changes between like cases, against measured or tabulated enthalpies, which include the vibrations that these energies lack. r²SCAN+rVV10's mean errors, with their shares of the enthalpies' mean size, were 0.17 eV (5%) for 19 sublimations of halides, 0.10 eV (9%) for 13 gaseous dimers and adducts, 0.31 eV (33%) for 9 gas reactions that each exchange two to four F for Cl (half of it from InF₃ alone) and 0.33 eV (35%) for 4 reactions that form gaseous acetylacetonates. In the first two groups its values mostly lie above the enthalpies. On r²SCAN+rVV10's structures the four shares were 4, 8, 50 and 52% in HSE06-D3(BJ); 11, 10, 39 and 46% in rev-vdW-DF2; 43, 42, 41 and 53% in RPBE; 4, 5, 35 and 24% in ωB97M-V.", "Energies are electronic ones, extrapolated to no smearing, with no zero-point, thermal or entropy terms and no spin–orbit coupling. They hold for this slab and coverage, and the slab's size wasn't varied for this case.", "These are differences between minima. No barrier was calculated, nor any decomposition of the ligands, and each gas is the one written molecule, though some would condense or form larger ones."], "doubts": ["Some of these results are doubtful; see the notes after them."], "values": [{"quantity": "energy to take up the last ligand from its acid", "definition": "[the surface with 2 dmae on its Ga atom and 2 F fewer] + Hdmae → [the surface with 3 dmae on its Ga atom and 3 F fewer] + HF", "eV": {"r²SCAN+rVV10": -0.34, "HSE06-D3(BJ)": -0.17, "rev-vdW-DF2": -0.16, "RPBE": 1.46, "ωB97M-V": -0.47}, "agreement": "The 4 methods with dispersion agree on the sign, and span 0.31 eV, or 91% of r²SCAN+rVV10's value. RPBE, without dispersion, has the opposite sign to r²SCAN+rVV10."}, {"quantity": "energy for the atom to leave with its ligands", "definition": "[the surface with 3 dmae on its Ga atom and 3 F fewer] → [the surface without its Ga atom and 3 F] + Ga(dmae)₃", "eV": {"r²SCAN+rVV10": 6.83, "HSE06-D3(BJ)": 6.14, "rev-vdW-DF2": 5.56, "RPBE": 0.88, "ωB97M-V": 7.0}, "agreement": "The 4 methods with dispersion agree on the sign, and span 1.44 eV, or 21% of r²SCAN+rVV10's value. RPBE, without dispersion, has the same sign as r²SCAN+rVV10."}, {"quantity": "energy for the atom to leave as its plain halide", "definition": "[the starting surface] → [the surface without its Ga atom and 3 F] + GaF₃", "eV": {"r²SCAN+rVV10": 4.97, "HSE06-D3(BJ)": 4.35, "rev-vdW-DF2": 3.98, "RPBE": 2.21, "ωB97M-V": 4.9}, "agreement": "The 4 methods with dispersion agree on the sign, and span 0.99 eV, or 20% of r²SCAN+rVV10's value. RPBE, without dispersion, has the same sign as r²SCAN+rVV10."}, {"quantity": "energy of the whole removal from this site", "definition": "[the starting surface] + 3 Hdmae → [the surface without its Ga atom and 3 F] + Ga(dmae)₃ + 3 HF", "eV": {"r²SCAN+rVV10": 4.18, "HSE06-D3(BJ)": 3.68, "rev-vdW-DF2": 3.37, "RPBE": 2.73, "ωB97M-V": 4.09}, "agreement": "The 4 methods with dispersion agree on the sign, and span 0.81 eV, or 19% of r²SCAN+rVV10's value. RPBE, without dispersion, has the same sign as r²SCAN+rVV10."}, {"quantity": "energy of the vacancy's healing", "definition": "[the surface without its Ga atom and 3 F] → [the surface without its Ga atom and 3 F, with its other metal atoms free to change sites]", "eV": {"r²SCAN+rVV10": -1.22, "HSE06-D3(BJ)": -1.05, "rev-vdW-DF2": -0.94, "RPBE": -0.64, "ωB97M-V": -1.12}, "agreement": "The 4 methods with dispersion agree on the sign, and span 0.28 eV, or 23% of r²SCAN+rVV10's value. RPBE, without dispersion, has the same sign as r²SCAN+rVV10."}], "notes": ["In the search for the surface with 2 dmae on its Ga atom and 2 F fewer, the learned potential met a form 0.23 eV below its own lowest, in which a ligand was no longer bonded to the reacting atom, and which DFT didn't calculate. That form was passed over, so the state may be metastable.", "In the search for the surface with 3 dmae on its Ga atom and 3 F fewer, the learned potential met a form 0.21 eV below its own lowest, in which a ligand was no longer bonded to the reacting atom, and which DFT didn't calculate. That form was passed over, so the state may be metastable.", "The energies of leaving and removal are to the vacancy at the atom's own site. Adding the energy of healing gives them once its neighbours have moved."], "states": {"about": "All of these are r²SCAN+rVV10's, unless a key names another method. An atom's number is its place in the cell, and a bonded neighbour is any atom within about 1.3 times the sum of the covalent radii. A slab's gap and edges are those of the whole thin slab at its k-points, surface states and underside included, so they aren't the material's own. Where a molecule has no bound empty level, its LUMO is a state of its box. The dipole is the whole cell's, and is positive where its positive end is on top. Numbers differ from state to state. Positions are those of the reacting atom, its ligands and their bonded neighbours, or of the atoms around a vacancy, with the vacuum along +z.", "each": [{"state": "the starting surface", "formula": "Ga₄₈O₅₆F₃₂", "bonded_neighbours_Å": {"Ga125": "O102 1.85, O116 1.87, F109 1.93, F131 1.94, F129 1.98"}, "bonds_that_tie_it_to_the_surface_Å": {"Ga125": [1.85, 1.87, 1.93, 1.94, 1.98]}, "bader_charges_e": {"Ga125": 2.11}, "gap_eV": {"r²SCAN+rVV10": 3.34, "HSE06-D3(BJ)": 4.58}, "band_edges_from_the_vacuum_eV": {"r²SCAN+rVV10": {"highest_filled": -8.92, "lowest_empty": -5.59}, "HSE06-D3(BJ)": {"highest_filled": -9.83, "lowest_empty": -5.24}}, "dipole_e_Å": 0.0, "positions_Å": "O102 4.33 -0.01 13.62; F109 5.69 2.14 14.81; O116 2.88 2.11 14.84; Ga125 4.26 0.91 15.23; F129 5.79 0.00 16.08; F131 2.89 0.00 16.27"}, {"state": "the surface with 2 dmae on its Ga atom and 2 F fewer", "formula": "Ga₄₈C₈H₂₀N₂O₅₈F₃₀", "other_starts_relaxed_by_dft_lie_higher_by_eV": [0.0, 0.06, 0.12, 0.45, 0.45], "bonded_neighbours_Å": {"Ga125": "O116 1.85, O151 1.87, O102 1.93, O135 2.10, F109 1.89"}, "bonds_that_tie_it_to_the_surface_Å": {"Ga125": [1.85, 1.89, 1.93]}, "ligands'_bonds_to_metal_atoms_Å": ["dmae: O135–Ga118 1.96, O135–Ga125 2.10, N138–Ga118 2.15", "dmae: O151–Ga125 1.87, O151–Ga127 2.12, N154–Ga127 2.14"], "rise_from_its_starting_place_Å": 0.0, "bader_charges_e": {"Ga125": 2.03, "O135": -1.2, "N138": -1.08, "O151": -1.22, "N154": -1.07, "sum over the ligands": -0.92}, "gap_eV": {"r²SCAN+rVV10": 3.18, "HSE06-D3(BJ)": 4.38}, "dipole_e_Å": 1.59}, {"state": "the surface with 3 dmae on its Ga atom and 3 F fewer", "formula": "Ga₄₈C₁₂H₃₀N₃O₅₉F₂₉", "other_starts_relaxed_by_dft_lie_higher_by_eV": [0.63], "bonded_neighbours_Å": {"Ga125": "O116 1.90, O102 1.93, O150 1.98, O134 1.99, O166 2.22, F109 1.98"}, "bonds_that_tie_it_to_the_surface_Å": {"Ga125": [1.9, 1.93, 1.98]}, "ligands'_bonds_to_metal_atoms_Å": ["dmae: O134–Ga125 1.99, O134–Ga127 2.03, N137–Ga127 2.21", "dmae: O150–Ga125 1.98, O150–Ga126 2.04, N153–Ga126 2.18", "dmae: O166–Ga118 1.98, O166–Ga125 2.22, N169–Ga118 2.17"], "rise_from_its_starting_place_Å": 0.09, "bader_charges_e": {"Ga125": 2.06, "O134": -1.22, "N137": -1.06, "O150": -1.2, "N153": -1.05, "O166": -1.21, "N169": -1.09, "sum over the ligands": -1.55}, "gap_eV": {"r²SCAN+rVV10": 3.0, "HSE06-D3(BJ)": 4.2}, "band_edges_from_the_vacuum_eV": {"r²SCAN+rVV10": {"highest_filled": -5.59, "lowest_empty": -2.59}, "HSE06-D3(BJ)": {"highest_filled": -6.39, "lowest_empty": -2.19}}, "dipole_e_Å": 2.21, "positions_Å": "O102 4.34 0.09 13.71; F109 5.78 2.23 14.56; O116 2.75 2.09 14.78; Ga118 3.07 3.90 15.08; Ga125 4.31 1.15 15.32; Ga126 7.35 -0.95 15.43; Ga127 1.57 -0.85 15.43; O134 3.00 0.17 16.44; C135 3.26 -0.30 17.76; C136 2.53 -1.60 18.02; N137 1.15 -1.48 17.52; C138 0.40 -2.74 17.63; C139 0.45 -0.48 18.35; H140 2.95 0.47 18.48; H141 4.33 -0.46 17.90; H142 2.53 -1.83 19.10; H143 3.00 -2.43 17.49; H144 0.93 -3.55 17.14; H145 -0.57 -2.60 17.16; H146 0.26 -2.99 18.69; H147 0.54 -0.77 19.40; H148 0.87 0.51 18.21; H149 -0.60 -0.44 18.07; O150 5.86 0.25 16.17; C151 6.36 0.88 17.34; C152 6.98 -0.19 18.25; N153 7.21 -1.48 17.54; C154 8.40 -2.11 18.16; C155 6.05 -2.39 17.72; H156 5.55 1.38 17.87; H157 7.10 1.63 17.07; H158 6.34 -0.40 19.12; H159 7.94 0.16 18.62; H160 8.56 -3.09 17.73; H161 8.24 -2.20 19.24; H162 9.26 -1.47 17.97; H163 5.80 -2.48 18.78; H164 5.20 -2.01 17.17; H165 6.31 -3.37 17.32; O166 4.43 3.14 16.31; C167 4.36 3.53 17.65; C168 3.33 4.62 17.79; N169 2.13 4.26 17.00; C170 1.53 2.99 17.47; C171 1.14 5.33 17.23; H172 5.34 3.89 18.00; H173 4.08 2.68 18.29; H174 3.71 5.56 17.38; H175 3.05 4.77 18.84; H176 1.37 3.05 18.56; H177 2.16 2.15 17.21; H178 0.57 2.87 16.97; H179 0.94 5.41 18.31; H180 1.54 6.27 16.87; H181 0.21 5.10 16.73"}, {"state": "Hdmae", "formula": "C₄H₁₁NO", "bonded_neighbours_Å": {"H1": "O2 0.97"}, "bader_charges_e": {"H1": 0.57, "O2": -1.14, "N5": -1.05}}, {"state": "HF", "formula": "HF", "bonded_neighbours_Å": {"H1": "F2 0.92"}, "bader_charges_e": {"H1": 0.72, "F2": -0.72}}, {"state": "the surface without its Ga atom and 3 F", "formula": "Ga₄₇O₅₆F₂₉", "other_starts_relaxed_by_dft_lie_higher_by_eV": [0.31], "bonded_neighbours_Å": {"Ga125": "F129 1.74, O103 1.90, O102 1.94, O115 1.96, O113 2.07", "O115": "Ga117 1.78, Ga99 1.89, Ga125 1.96", "O102": "Ga81 1.84, Ga98 1.87, Ga125 1.94", "Ga117": "F131 1.72, F110 1.94, O115 1.78, O90 1.88", "F129": "Ga125 1.74", "F127": "Ga124 1.72", "Ga97": "O112 1.91, O101 1.92, O85 1.93, O105 2.07, O73 2.13, F110 1.94", "Ga124": "F127 1.72, F109 1.87, O114 1.83, O101 1.87"}, "gap_eV": {"r²SCAN+rVV10": 3.19, "HSE06-D3(BJ)": 4.46}, "dipole_e_Å": -0.48, "positions_Å": "Ga97 4.27 13.74 13.60; O102 1.35 11.76 13.66; O115 -0.17 13.72 14.86; Ga117 1.11 14.94 15.05; Ga124 4.48 10.82 15.21; Ga125 -0.06 11.77 14.98; F127 4.19 11.77 16.62; F129 -0.16 11.69 16.72"}, {"state": "Ga(dmae)₃", "formula": "GaC₁₂H₃₀N₃O₃", "other_starts_relaxed_by_dft_lie_higher_by_eV": [0.08], "bonded_neighbours_Å": {"Ga1": "O34 1.83, O2 1.85, O18 1.86, N21 2.15, N5 2.19"}, "bader_charges_e": {"Ga1": 1.91, "O2": -1.22, "N5": -1.09, "O18": -1.22, "N21": -1.09, "O34": -1.23, "N37": -1.04}, "homo_lumo_gap_eV": {"r²SCAN+rVV10": 4.88, "HSE06-D3(BJ)": 5.3}, "positions_Å": "Ga1 9.55 9.87 9.07; O2 8.63 8.91 7.79; C3 9.16 7.68 7.41; C4 10.30 7.26 8.35; N5 11.14 8.43 8.64; C6 11.89 8.87 7.45; C7 12.05 8.19 9.75; H8 8.39 6.90 7.44; H9 9.53 7.71 6.38; H10 9.88 6.94 9.31; H11 10.89 6.44 7.93; H12 11.20 9.13 6.65; H13 12.46 9.76 7.71; H14 12.56 8.07 7.11; H15 11.48 7.85 10.61; H16 12.79 7.42 9.49; H17 12.57 9.11 10.00; O18 10.83 11.22 9.01; C19 10.33 12.53 8.94; C20 8.87 12.59 9.41; N21 8.13 11.47 8.81; C22 6.88 11.20 9.53; C23 7.85 11.70 7.39; H24 10.41 12.92 7.92; H25 10.91 13.20 9.59; H26 8.40 13.55 9.16; H27 8.82 12.43 10.49; H28 6.41 10.31 9.10; H29 7.12 11.01 10.58; H30 6.19 12.05 9.44; H31 7.35 10.83 6.97; H32 7.23 12.60 7.26; H33 8.79 11.85 6.85; O34 9.12 9.31 10.76; C35 9.88 9.62 11.89; C36 9.04 10.27 12.98; N37 8.67 11.66 12.71; C38 7.56 12.07 13.54; C39 9.80 12.55 12.89; H40 10.30 8.70 12.33; H41 10.74 10.27 11.65; H42 9.57 10.19 13.95; H43 8.12 9.69 13.06; H44 7.80 12.03 14.62; H45 6.70 11.43 13.36; H46 7.28 13.10 13.30; H47 9.50 13.57 12.65; H48 10.17 12.54 13.94; H49 10.62 12.27 12.24"}, {"state": "GaF₃", "formula": "GaF₃", "bonded_neighbours_Å": {"Ga1": "F4 1.72, F2 1.72, F3 1.72"}, "bader_charges_e": {"Ga1": 2.07, "F4": -0.69}}, {"state": "the surface without its Ga atom and 3 F, with its other metal atoms free to change sites", "formula": "Ga₄₇O₅₆F₂₉", "other_starts_relaxed_by_dft_lie_higher_by_eV": [0.27, 0.5], "bonded_neighbours_Å": {"Ga124": "O112 1.88, O114 1.89, O102 1.91, O103 1.95, F127 1.94", "O114": "Ga116 1.81, Ga124 1.89, Ga99 1.94", "O102": "Ga81 1.82, Ga98 1.89, Ga124 1.91", "Ga116": "F130 1.72, F126 1.92, O114 1.81, O90 1.85", "F127": "Ga125 1.87, Ga124 1.94", "Ga97": "O85 1.89, O111 1.89, O101 1.93, O105 2.02, O73 2.20, F126 1.94", "Ga98": "O86 1.87, O112 1.88, O102 1.89, O107 1.96, O74 1.98", "Ga125": "F128 1.86, F127 1.87, F110 1.90, F109 1.90, O103 2.02, O104 2.03"}, "gap_eV": {"r²SCAN+rVV10": 3.37, "HSE06-D3(BJ)": 4.61}, "dipole_e_Å": -0.31}]}, "notes_on_the_results": {"doubts": ["In the surface with 3 dmae on its Ga atom and 3 F fewer the ligands come within 2.0 Å of their periodic images, so its energy is that of a crowded layer."]}, "run_times": ["r²SCAN+rVV10 relaxation in our DFT code, with the learned potential PET-MAD choosing the steps, 15 runs (132 to 181 atoms): 33 to 373 s each on 16 vCPUs (AMD EPYC, Intel Xeon).", "r²SCAN+rVV10 single point in our DFT code, with a search for lower electronic states, 15 runs (132 to 181 atoms): 56 to 327 s each on 16 vCPUs (AMD EPYC, Intel Xeon).", "search for low forms with the learned potential PET-MAD and D3(BJ), 7 runs (132 to 181 atoms): 1,571 to 4,880 s each on 16 vCPUs (AMD EPYC, Intel Xeon).", "search for low forms with the learned potential PET-MAD and D3(BJ), 3 runs (132 to 136 atoms): 1,759 to 1,982 s each on 32 vCPUs (AMD EPYC, Intel Xeon).", "rev-vdW-DF2 single point in our DFT code, with a search for lower electronic states, 5 runs (132 to 181 atoms): 44 to 114 s each on 16 vCPUs (AMD EPYC, AMD EPYC 9755, Intel Xeon).", "RPBE single point in our DFT code, with a search for lower electronic states, 5 runs (132 to 181 atoms): 32 to 130 s each on 16 vCPUs (AMD EPYC, Intel Xeon).", "HSE06-D3(BJ) single point in our DFT code, with a search for lower electronic states, 3 runs (132 to 136 atoms): 14 to 20 s each on one H200.", "ωB97M-V single point in our DFT code, with a search for lower electronic states, 3 runs (132 to 136 atoms): 28 to 46 s each on one H200.", "HSE06-D3(BJ) single point in our DFT code, with a search for lower electronic states, 2 runs (166 to 181 atoms): 20 to 24 s each on one H100.", "ωB97M-V single point in our DFT code, with a search for lower electronic states, 2 runs (166 to 181 atoms): 44 to 53 s each on one H100.", "search for a molecule's low forms with the learned potential OrbMol-v2, 4 runs (2 to 49 atoms): 16 to 259 s each on 8 vCPUs (AMD EPYC, Intel Xeon).", "r²SCAN+rVV10 relaxation of a molecule in our DFT code, with the learned potential OrbMol-v2 choosing the steps, 5 runs (2 to 49 atoms): 12 to 161 s each on 16 vCPUs (AMD EPYC, Intel Xeon).", "r²SCAN+rVV10 single point of a molecule in our DFT code, with a search for lower electronic states, 3 runs (2 to 17 atoms): 29 to 51 s each on 8 vCPUs (AMD EPYC).", "rev-vdW-DF2 single point of a molecule in our DFT code, with a search for lower electronic states, 3 runs (2 to 17 atoms): 18 to 31 s each on 8 vCPUs (AMD EPYC).", "RPBE single point of a molecule in our DFT code, with a search for lower electronic states, 3 runs (2 to 17 atoms): 9 to 18 s each on 8 vCPUs (AMD EPYC).", "HSE06-D3(BJ) single point of a molecule in our DFT code, with a search for lower electronic states (17 atoms): 17 s on one H200.", "ωB97M-V single point of a molecule in our DFT code, with a search for lower electronic states (17 atoms): 19 s on one H200.", "HSE06-D3(BJ) single point of a molecule in our DFT code, with a search for lower electronic states, 2 runs (2 to 4 atoms): 19 to 23 s each on 8 vCPUs (AMD EPYC).", "ωB97M-V single point of a molecule in our DFT code, with a search for lower electronic states, 2 runs (2 to 4 atoms): 61 to 66 s each on 8 vCPUs (AMD EPYC).", "r²SCAN+rVV10 single point of a molecule in our DFT code, with a search for lower electronic states, 2 runs (49 atoms): 140 to 204 s each on 16 vCPUs (Intel Xeon).", "rev-vdW-DF2 single point of a molecule in our DFT code, with a search for lower electronic states (49 atoms): 83 s on 16 vCPUs (Intel Xeon).", "RPBE single point of a molecule in our DFT code, with a search for lower electronic states (49 atoms): 67 s on 16 vCPUs (Intel Xeon).", "HSE06-D3(BJ) single point of a molecule in our DFT code, with a search for lower electronic states (49 atoms): 18 s on one H100.", "ωB97M-V single point of a molecule in our DFT code, with a search for lower electronic states (49 atoms): 28 s on one H100."]}